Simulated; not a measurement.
{"formula": "Y6SnSb5", "space_group": "C2/m", "property": "Mössbauer parameters", "of": {"nucleus": "119Sn"}, "method": {"name": "r²SCAN+rVV10", "program": "dft", "known_error": "In our tests its isomer shifts missed 27 measured ones by 0.12 mm/s on average, and its splittings were typically a quarter off, and too large for tin(II)."}, "notes": ["The parameters are for atoms at rest. Velocities are for the γ ray of 23.87 keV. The splitting has the sign of eQVzz, for the excited level's tabulated quadrupole moment Q of −132 mb (Stone, IAEA, INDC(NDS)-0833, 2021).", "The isomer shift is against CaSnO₃ or SnO₂, from the density at the nucleus by a straight line that is fitted to the measured shifts of 27 sites. How well it ranks similar crystals hasn't been tested.", "Spin–orbit coupling is left out, which can move the gradients at and beside Sn and Sb. In our tests it moved some heavy elements' by next to nothing, and Bi's in Bi₂Se₃ by over half."], "values": {"sites": {"Sn": {"isomer_shift_mm_per_s": 1.96, "quadrupole_splitting_mm_per_s": -0.13, "Vzz_1e21_V_per_m2": 1.57, "asymmetry": 0.03, "Vzz_axis": "at 47° to its shortest bond (to Y)"}}}, "structure": {"cell": {"a": 7.574, "b": 13.128, "c": 7.573, "beta": 109.47}, "sites": [["Y", "4i", 0.25, 0, 0.7499], ["Y", "8j", 0.2502, 0.3333, 0.7507], ["Sn", "2a", 0, 0, 0], ["Sb", "2d", 0, 0.5, 0.5], ["Sb", "4g", 0, 0.3335, 0], ["Sb", "4h", 0, 0.1672, 0.5]], "relaxed_in": "r²SCAN+rVV10", "starting_structure": "a calculated one from the Alexandria database"}, "ground_state": {"method": "r²SCAN+rVV10", "program": "dft", "energy_above_hull_meV_per_atom": 47, "magnetic_order": "none"}, "notes_on_the_results": {"notes": ["At Sn, a coarser mesh of k-points changes the quadrupole splitting by 0.02 mm/s.", "By Löwdin's projections, Sn's valence shell holds 1.42 s and 3.30 p electrons, of which the p orbital along the axis of Vzz holds 1.09 electrons, and the two across it 1.10 each on average. These counts move charge from anions to cations, so they compare only between sites with like neighbours, and to about 0.03 electron. In our tests an imbalance of under 0.2 electron followed the gradient poorly. In a few test crystals an s electron was worth about +3.6 mm/s of shift, and a p electron −0.4."]}, "run_times": {"this_property": ["r²SCAN+rVV10 single point with electric field gradients, 2 runs (12 atoms): 20 s (294 k-points) and 27 s (576 k-points) on 16 vCPUs (AMD EPYC).", "r²SCAN+rVV10 single point (12 atoms, 294 k-points): 24 s on 16 vCPUs (AMD EPYC).", "Together these used 19 vCPU-minutes."]}}